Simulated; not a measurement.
{"formula": "Sr5Ga2As6", "space_group": "Pbam", "property": "band gap", "method": {"name": "HSE06, without phonons or spin–orbit coupling, but for the values that name the coupling", "program": "dft", "known_error": "In our tests on 27 semiconductors to which it gave under 1 eV, HSE06 missed the measured gap by 0.2 eV on average."}, "notes": ["HSE06's band edges were sought on its k-mesh, at points where the ground state's bands lie at or near their edges, and where its own levels pointed to a narrower gap. So a place that symmetry doesn't fix is usually taken from those bands, and is only rough.", "The change that spin–orbit coupling makes to the gap is from HSE06 made self-consistent with it.", "Coordinates of k are in the reciprocal axes of the conventional cell."], "structure": {"cell": {"a": 11.981, "b": 13.714, "c": 4.259}, "sites": [["Sr", "2a", 0, 0, 0], ["Sr", "4g", 0.0861, 0.2545, 0], ["Sr", "4g", 0.1734, 0.5158, 0], ["Ga", "4h", 0.177, 0.7106, 0.5], ["As", "4g", 0.1622, 0.8121, 0], ["As", "4h", 0.0113, 0.4094, 0.5], ["As", "4h", 0.1587, 0.1, 0.5]], "relaxed_in": "r²SCAN+rVV10", "starting_structure": "a calculated one from the Alexandria database"}, "values": {"band_gap_eV": 0.55, "gap_type": "direct", "valence_top_at": "near k = (0, 0.38, 0)", "conduction_bottom_at": "near k = (0, 0.38, 0)", "least_direct_gap_eV": 0.55, "band_gap_with_spin_orbit_eV": 0.53, "least_direct_gap_with_spin_orbit_eV": 0.53}, "ground_state": {"method": "r²SCAN+rVV10", "program": "dft", "energy_above_hull_meV_per_atom": 4, "band_gap_eV": 0.21, "magnetic_order": "none"}, "run_times": {"this_property": ["HSE06 single point with band energies, 3 runs (26 atoms, 12 k-points): from 59 s (bands at 5 k-points) to 77 s (bands at 8 k-points) on 32 vCPUs (Intel Xeon), summing to 3.4 min.", "HSE06 single point with band energies, 3 runs (26 atoms, 6 k-points): from 56 s to 73 s (both of those: bands at 6 k-points) on 16 vCPUs (Intel Xeon), summing to 3.2 min.", "r²SCAN+SOC single point with band energies (26 atoms, 20 k-points, with a search for the band edges over many further k-points): 61 s on 16 vCPUs (Intel Xeon).", "HSE06+SOC single point with band energies, 3 runs (26 atoms, 6 k-points): from 3.5 min (bands at 3 k-points) to 7.6 min (bands at 7 k-points) on 32 vCPUs (Intel Xeon), summing to 17 min.", "r²SCAN single point (26 atoms, 12 k-points): 40 s on 4 vCPUs (Intel Xeon).", "r²SCAN single point (26 atoms, 56 k-points): 21 s on 16 vCPUs (Intel Xeon).", "r²SCAN single point with band energies, 3 runs (26 atoms, 40 k-points): from 27 s (bands at 13 k-points) to 57 s (bands at 70 k-points) on 16 vCPUs (Intel Xeon), summing to 1.9 min.", "Together these used 13 vCPU-hours."]}}